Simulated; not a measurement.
{"title": "The resistivity that dilute Cl adds to AuAl", "method": "Plane-wave PAW DFT in our DFT code, at 570 eV with a Fermi–Dirac smearing of 0.1 eV. In a small cell of 64 sites, r²SCAN relaxed each defect from one or more shaken starts with no symmetry, and the lowest end was searched for lower electronic and magnetic states in each functional but LAK, which is run without spin, and only where r²SCAN finds no moment. A moment that gains under 0.01 eV is dropped. That form, and up to two within 0.2 eV of it, were then relaxed with their symmetry held in a large cell of 240 sites at the crystal's own lattice, which chose between them. The resistivity is that of a lone defect in the infinite metal, to all orders in the large cell's self-consistent potential (on 3×3×3 k-points), and is averaged over its equivalent sites and orientations. One at.% is one defect for each 100 of the crystal's atoms. Between the sites, a separate search in that small cell began from the host's own relaxed interstitials, with the guest in the place of a neighbouring host atom. Up to five of its lowest new ends were further starts, and were ranked in the large cell too. One is taken if it's lower by about 0.02 eV or more. At the Al site 2e (number 1) and the Al site 2e (number 2), a separate search in that small cell began with the guest in holes beside the empty site, or in the place of an unlike neighbour that had moved onto it. A few of its lowest new ends were further starts, and were ranked in the large cell too. One is taken if it's lower by about 0.02 eV or more. At the Al site 2e (number 1) and the Al site 2e (number 2), a lower form of another sort, with the guest well off that site or a host atom off its own, is given separately, as a pair. Its gain is from the final runs, while the energies of the next lowest ends are the relaxations', so the two can differ. PBEsol, RPBE and LAK take the same structure, scaled to their own volume of the crystal. It's the cold, dilute limit, with no phonons, clusters or Kondo effect, and with no spin–orbit coupling unless that is named.", "our tests": "In our r²SCAN tests on about ten symmetric defects in six good metals, a denser mesh or a smearing of 0.04 eV changed the resistivity by at most 2%, and a cell of half the size by at most 4% (or 5% for one very weak scatterer). On 28 impurities' places, about twice as many fresh starts of the same kinds found nothing lower by more than about 0.01 eV, but other kinds of start often did. The functionals' spread is no bound on the error. Every guest between the sites also had a separate search, which began with it in a host atom's place. That found a lower form for about one in twelve, all in compounds, and their records give that form or tell of it. About half of all the guests between the sites also had a wider search in VASP, which led to a form lower than ours for about 4% of them, so some of the rest probably have one too. Where H, B, C, N, O, F, P, S, Cl or Ar stands for a host atom, it was also searched from farther off that site. That found a lower form or pair at about one site in five, as their records say. Other guests had that search only in a few roomy hosts. About 600 of the searched sites also had a wider search in VASP, which led to a still lower form or pair at about 4% of them, so some of the rest probably have one too.", "lab check": "This method passed its lab check on elemental metals. The main method differed from the measured residual resistivities of 67 solutes and vacancies, in 12 elemental metals, by 30% on average, where our limit for passing is 35%. The 6 vacancies were off by a factor of 1.6 on average (5 too high), and the 12 solutes in cobalt by a factor of 1.6 on average (11 too low). The worst was a magnetic solute, too low by a factor of 4.9 in r²SCAN, but within a quarter in three other functionals. The main method differed from 6 less certain values, among them Ru's only two, by a factor of 2.3 on average. We found no measurement for Rh, Ir or a compound.", "host": {"formula": "AuAl", "structure": "space group P2_1/m", "space group": "P2_1/m (11)", "a, b and c in r²SCAN, Å": [6.327, 3.428, 6.341], "α, β and γ, degrees": [90.0, 92.1, 90.0]}, "defects": [{"defect": "Cl as an extra atom that has pushed Au off its site", "the added resistivity in the dilute limit, in µΩ·cm per at.%, as a mean over directions": {"r²SCAN": 30.4, "PBEsol": 29.3, "RPBE": 28.8, "LAK": 30.3}, "the methods' range, as % of their mean": 5, "that resistivity along each axis, in r²SCAN": {"a": 38.5, "b": 32.8, "c": 19.8}, "that resistivity from the small cell, in r²SCAN": {"relaxed": 29.3, "relaxed, with spin–orbit coupling": 31.9}, "the relaxed defect, in r²SCAN": {"nearest atoms' distances from it, Å (and those of their sites in the perfect crystal)": ["2 Al at 2.34 (2.04)", "1 Al at 2.41 (1.97)"], "largest move of a host atom, Å": 2.42, "its distance from the nearest site, which is Au's, Å": 0.96, "host atoms that moved over 1 Å": ["Au by 2.42 Å, to 1.93 Å from the nearest site, which is Al's"], "swelling of the crystal at a fixed number of sites, Å³, from the stress": 30.4, "Bader charge, e": -1.05}, "search": {"starts": 6, "of which ended in this form": 1, "next lowest ends, in r²SCAN": [{"eV higher, in the large cell": 0.35, "nearest atoms": {"Al": 1, "Au": 3}, "shortest distance, Å": 2.16}, {"eV higher, in the large cell": 0.45, "nearest atoms": {"Al": 1, "Au": 2}, "shortest distance, Å": 2.17}, {"eV higher, in the small cell": 0.57, "nearest atoms": {"Al": 1, "Au": 2}, "shortest distance, Å": 2.2}]}, "doubts": ["Some of these results are doubtful; see the notes after them."], "notes_on_the_results": {"doubts": ["A host atom has moved 2.42 Å from its site, so the method is less reliable for it.", "Even the large cell's outer half moves by 0.03 Å (rms), where under 0.01 is usual, so the defect's resistivity and energy may depend on the cell."]}}, {"defect": "Cl on the Al site 2e (number 1)", "the added resistivity in the dilute limit, in µΩ·cm per at.%, as a mean over directions": {"r²SCAN": 32.8, "PBEsol": 31.1, "RPBE": 30.7, "LAK": 33.1}, "the methods' range, as % of their mean": 8, "that resistivity along each axis, in r²SCAN": {"a": 49.1, "b": 31.2, "c": 18.0}, "that resistivity from the small cell, in r²SCAN": {"relaxed": 32.2, "with the host's atoms left on their sites": 26.9, "relaxed, with spin–orbit coupling": 34.9}, "the relaxed defect, in r²SCAN": {"nearest atoms' distances from it, Å (and those of their sites in the perfect crystal)": ["1 Au at 2.55 (2.27)", "1 Au at 2.84 (2.49)", "2 Al at 3.00 (2.86)", "2 Au at 3.02 (2.81)", "2 Au at 3.06 (2.88)"], "largest move of a host atom, Å": 0.4, "distance from the site's middle, Å": 0.37, "swelling of the crystal at a fixed number of sites, Å³, from the stress": 11.8, "Bader charge, e": -0.56}, "search": {"starts": 2, "of which ended in this form": 2}, "doubts": ["Some of these results are doubtful; see the notes after them."], "notes_on_the_results": {"doubts": ["In r²SCAN it's only metastable, since the same atoms are 0.17 eV lower as a pair: Cl near the Al site 2e (number 1), with its atom gone and one or more others displaced."]}}, {"defect": "Cl on the Al site 2e (number 2)", "the added resistivity in the dilute limit, in µΩ·cm per at.%, as a mean over directions": {"r²SCAN": 36.3, "PBEsol": 34.1, "RPBE": 33.1, "LAK": 36.2}, "the methods' range, as % of their mean": 9, "that resistivity along each axis, in r²SCAN": {"a": 56.4, "b": 33.6, "c": 18.9}, "that resistivity from the small cell, in r²SCAN": {"relaxed": 35.8, "with the host's atoms left on their sites": 31.0, "relaxed, with spin–orbit coupling": 38.7}, "the relaxed defect, in r²SCAN": {"nearest atoms' distances from it, Å (and those of their sites in the perfect crystal)": ["2 Al at 2.49 (2.51)", "1 Au at 2.62 (2.21)", "2 Au at 2.91 (2.59)", "1 Au at 3.09 (2.92)"], "largest move of a host atom, Å": 0.41, "distance from the site's middle, Å": 0.55, "swelling of the crystal at a fixed number of sites, Å³, from the stress": 11.8, "Bader charge, e": -0.77}, "search": {"starts": 2, "of which ended in this form": 2}, "doubts": ["Some of these results are doubtful; see the notes after them."], "notes_on_the_results": {"doubts": ["Even the large cell's outer half moves by 0.03 Å (rms), where under 0.01 is usual, so the defect's resistivity and energy may depend on the cell.", "In r²SCAN it's only metastable, since the same atoms are 0.34 eV lower as a pair: Cl near the Al site 2e (number 2), with its atom gone and one or more others displaced."]}}, {"defect": "Cl bound to a vacancy on the Au site 2e (number 1)", "the added resistivity in the dilute limit, in µΩ·cm per at.%, as a mean over directions": {"r²SCAN": 22.9, "PBEsol": 22.1, "RPBE": 21.5, "LAK": 22.6}, "the methods' range, as % of their mean": 6, "that resistivity along each axis, in r²SCAN": {"a": 29.8, "b": 24.9, "c": 14.1}, "that resistivity from the small cell, in r²SCAN": {"relaxed": 23.1, "with the host's atoms left on their sites": 19.1, "relaxed, with spin–orbit coupling": 25.0}, "the relaxed defect, in r²SCAN": {"nearest atoms' distances from it, Å (and those of their sites in the perfect crystal)": ["1 Al at 2.30 (1.70)", "2 Al at 2.42 (2.25)"], "largest move of a host atom, Å": 0.61, "distance from the site's middle, Å": 0.99, "swelling of the crystal at a fixed number of sites, Å³, from the stress": 7.4, "Bader charge, e": -1.05}, "search": {"starts": 2, "of which ended in this form": 2}}, {"defect": "Cl bound to a vacancy on the Au site 2e (number 2)", "the added resistivity in the dilute limit, in µΩ·cm per at.%, as a mean over directions": {"r²SCAN": 22.4, "PBEsol": 21.9, "RPBE": 21.5, "LAK": 22.2}, "the methods' range, as % of their mean": 4, "that resistivity along each axis, in r²SCAN": {"a": 28.6, "b": 24.1, "c": 14.5}, "that resistivity from the small cell, in r²SCAN": {"relaxed": 21.9, "with the host's atoms left on their sites": 19.6, "relaxed, with spin–orbit coupling": 23.8}, "the relaxed defect, in r²SCAN": {"nearest atoms' distances from it, Å (and those of their sites in the perfect crystal)": ["2 Al at 2.34 (2.02)", "1 Al at 2.43 (2.01)"], "largest move of a host atom, Å": 0.43, "distance from the site's middle, Å": 0.97, "swelling of the crystal at a fixed number of sites, Å³, from the stress": 10.8, "Bader charge, e": -1.05}, "search": {"starts": 2, "of which ended in this form": 2}}], "lower pairs": [{"defect": "Cl near the Al site 2e (number 1), with its atom gone and one or more others displaced", "the added resistivity in the dilute limit, in µΩ·cm per at.%, as a mean over directions": {"r²SCAN": 29.8, "PBEsol": 28.5, "RPBE": 27.4, "LAK": 29.3}, "the methods' range, as % of their mean": 8, "its energy less that of Cl on the Al site 2e (number 1), which has the same atoms, eV": {"r²SCAN": -0.17, "PBEsol": -0.21, "RPBE": -0.15}, "that resistivity along each axis, in r²SCAN": {"a": 40.3, "b": 32.1, "c": 16.9}, "that resistivity from the small cell, in r²SCAN": {"relaxed": 30.8, "relaxed, with spin–orbit coupling": 33.5}, "the relaxed defect, in r²SCAN": {"nearest atoms' distances from it, Å (and those of their sites in the perfect crystal)": ["2 Al at 2.31 (2.17)", "1 Au at 2.78 (1.04)"], "largest move of a host atom, Å": 3.7, "distance from the site's middle, Å": 1.72, "its distance from the nearest site, which is Au's, Å": 1.04, "host atoms that moved over 1 Å": ["Au by 3.70 Å, to 1.08 Å from the nearest site, which is Al's"], "swelling of the crystal at a fixed number of sites, Å³, from the stress": 12.7, "Bader charge, e": -0.93}, "search": {"starts": 4, "of which ended in this form": 1, "next lowest ends, in r²SCAN": [{"eV higher, in the large cell": 0.06, "nearest atoms": {"Al": 3}, "shortest distance, Å": 2.34}, {"eV higher, in the large cell": 0.17, "nearest atoms": {"Au": 6, "Al": 2}, "shortest distance, Å": 2.55}]}, "doubts": ["Some of these results are doubtful; see the notes after them."], "notes_on_the_results": {"doubts": ["A host atom has moved 3.70 Å from its site, so the method is less reliable for it."]}}, {"defect": "Cl near the Al site 2e (number 2), with its atom gone and one or more others displaced", "the added resistivity in the dilute limit, in µΩ·cm per at.%, as a mean over directions": {"r²SCAN": 31.4, "PBEsol": 29.9, "RPBE": 29.1, "LAK": 31.2}, "the methods' range, as % of their mean": 8, "its energy less that of Cl on the Al site 2e (number 2), which has the same atoms, eV": {"r²SCAN": -0.34, "PBEsol": -0.24, "RPBE": -0.28}, "that resistivity along each axis, in r²SCAN": {"a": 42.4, "b": 32.3, "c": 19.4}, "that resistivity from the small cell, in r²SCAN": {"relaxed": 31.6, "relaxed, with spin–orbit coupling": 34.4}, "the relaxed defect, in r²SCAN": {"nearest atoms' distances from it, Å (and those of their sites in the perfect crystal)": ["1 Al at 2.27 (2.08)", "1 Al at 2.31 (1.97)"], "largest move of a host atom, Å": 3.53, "distance from the site's middle, Å": 1.97, "its distance from the nearest site, which is Au's, Å": 0.99, "host atoms that moved over 1 Å": ["Au by 3.53 Å, to 0.99 Å from the nearest site, which is Al's"], "swelling of the crystal at a fixed number of sites, Å³, from the stress": 16.5, "Bader charge, e": -0.95}, "search": {"starts": 4, "of which ended in this form": 1, "next lowest ends, in r²SCAN": [{"eV higher, in the large cell": 0.01, "nearest atoms": {"Al": 3}, "shortest distance, Å": 2.38}, {"eV higher, in the large cell": 0.33, "nearest atoms": {"Al": 2, "Au": 4}, "shortest distance, Å": 2.49}]}, "doubts": ["Some of these results are doubtful; see the notes after them."], "notes_on_the_results": {"doubts": ["A host atom has moved 3.53 Å from its site, so the method is less reliable for it.", "Another form lies within 0.04 eV, and may be the real one."]}}], "where it sits": {"about": "Each place's energy over the lowest one's, in eV, with any host atom that it replaces returned to the crystal. Vibrations are left out, and this doesn't say how much dissolves. Those of the lower pairs that have a displaced host atom are left out of all this, and can be the lowest near a bound. The energies depend on the host's chemical potentials, and are given at the two outer bounds, where one of its own point defects costs nothing. A compound that forms a second phase first can stop an eV or more short of either. A functional is left out if those defects lack it, or if in it they would form by themselves. A place that is lowest at both bounds is lowest at any composition, and otherwise these don't settle it.", "at the bound that is rich in Au": {"as an extra atom that has pushed Au off its site": {"r²SCAN": 1.05, "PBEsol": 1.05, "RPBE": 0.93}, "on the Al site 2e (number 1)": {"r²SCAN": 0.09, "PBEsol": 0.2, "RPBE": 0.09}, "on the Al site 2e (number 2)": {"r²SCAN": 0.3, "PBEsol": 0.37, "RPBE": 0.23}, "bound to a vacancy on the Au site 2e (number 1)": {"r²SCAN": 0.0, "PBEsol": 0.0, "RPBE": 0.0}, "bound to a vacancy on the Au site 2e (number 2)": {"r²SCAN": 0.17, "PBEsol": 0.25, "RPBE": 0.15}}, "at the bound that is rich in Al": {"as an extra atom that has pushed Au off its site": {"r²SCAN": 2.01, "PBEsol": 2.0, "RPBE": 1.79}, "on the Al site 2e (number 1)": {"r²SCAN": 2.02, "PBEsol": 2.12, "RPBE": 1.81}, "on the Al site 2e (number 2)": {"r²SCAN": 2.23, "PBEsol": 2.28, "RPBE": 1.95}, "bound to a vacancy on the Au site 2e (number 1)": {"r²SCAN": 0.0, "PBEsol": 0.0, "RPBE": 0.0}, "bound to a vacancy on the Au site 2e (number 2)": {"r²SCAN": 0.17, "PBEsol": 0.25, "RPBE": 0.15}}, "halfway between those": {"as an extra atom that has pushed Au off its site": {"r²SCAN": 1.53, "PBEsol": 1.52, "RPBE": 1.36}, "on the Al site 2e (number 1)": {"r²SCAN": 1.05, "PBEsol": 1.16, "RPBE": 0.95}, "on the Al site 2e (number 2)": {"r²SCAN": 1.26, "PBEsol": 1.32, "RPBE": 1.09}, "bound to a vacancy on the Au site 2e (number 1)": {"r²SCAN": 0.0, "PBEsol": 0.0, "RPBE": 0.0}, "bound to a vacancy on the Au site 2e (number 2)": {"r²SCAN": 0.17, "PBEsol": 0.25, "RPBE": 0.15}}}, "series": ["The resistivity of Cl between the sites in conductors for wiring", "The resistivity of foreign atoms between the sites of AuAl", "The resistivity of Cl in place of an atom in conductors for wiring", "The resistivity of foreign atoms on the Al site 2e (number 1) of AuAl", "The resistivity of foreign atoms on the Al site 2e (number 2) of AuAl", "The resistivity of foreign atoms on the Au site 2e (number 1) of AuAl", "The resistivity of foreign atoms on the Au site 2e (number 2) of AuAl", "The resistivity of Cl paired with a vacancy or a displaced atom in conductors for wiring"], "structures, in r²SCAN": {"crystal": {"primitive vectors, Å": [[0.0, -3.4282, 0.0], [-6.3267, 0.0, -0.0084], [0.2386, 0.0, -6.3361]], "atoms, Å": ["Al -0.4521 -0.857 -1.137", "Al -5.6361 -2.5711 -5.2074", "Al -2.6559 -0.857 -4.2984", "Al -3.4323 -2.5711 -2.046", "Au -4.3635 -0.857 -0.1241", "Au -1.7247 -2.5711 -6.2203", "Au -5.0217 -0.857 -3.1554", "Au -1.0665 -2.5711 -3.189"], "supercell, in primitive vectors": [[-3, 1, 2], [-3, -1, -2], [-3, -2, 1]]}, "Cl as an extra atom that has pushed Au off its site": {"place in the crystal, Å": [8.329, -7.713, 3.409], "nearest atoms, from there": ["Cl 0 0 0", "Al 0.847 -1.958 0.954", "Al 0.847 1.958 0.954", "Al 1.802 0 -1.602", "Au -0.38 0 3.093", "Au -2.422 0 -2.125", "Al -2.68 0 1.849", "Al -1.487 -2.238 -2.257", "Al -1.487 2.238 -2.257", "Au 0.035 0 -3.566", "Au 3.07 -1.813 -0.304", "Au 3.07 1.813 -0.304", "Au -0.931 -3.469 -0.114", "Au -0.931 3.469 -0.114", "Au -3.32 -1.776 -0.119", "Au -3.32 1.776 -0.119", "Al 1.363 -3.462 -1.402", "Al 1.363 3.462 -1.402", "Al 3.611 0 1.748", "Au 2.109 -1.641 3.134", "Au 2.109 1.641 3.134", "Au -0.286 -3.408 2.831", "Au -0.286 3.408 2.831", "Au 2.387 -1.837 -3.349", "Au 2.387 1.837 -3.349", "Al -2.714 -3.392 1.851", "Al -2.714 3.392 1.851"]}, "Cl on the Al site 2e (number 1)": {"place in the crystal, Å": [-0.452, -0.857, -1.137], "nearest atoms, from there": ["Cl 0.364 0 0.049", "Au -1.607 -1.827 1.423", "Au -1.607 1.827 1.423", "Au 2.522 0 1.409", "Au -0.652 1.871 -2.143", "Au -0.652 -1.871 -2.143", "Au 1.951 0 -2.309", "Al 0.855 1.861 2.346", "Al 0.855 -1.861 2.346", "Al -0.069 -3.395 0.009", "Al -0.069 3.395 0.009", "Al -2.899 1.706 -0.853", "Al -2.899 -1.706 -0.853", "Al -2.107 0 -3.136", "Al 3.374 -1.624 -0.901", "Al 3.374 1.624 -0.901", "Au -3.875 0 1.023", "Al -2.44 0 3.203", "Au 2.394 -3.384 0.957", "Au 2.394 3.384 0.957", "Au 1.767 -3.373 -1.993", "Au 1.767 3.373 -1.993", "Au 1.52 0 4.256", "Al 1.111 -1.75 -4.121", "Al 1.111 1.75 -4.121", "Au -0.879 -1.75 4.328", "Au -0.879 1.75 4.328"]}, "Cl on the Al site 2e (number 2)": {"place in the crystal, Å": [-2.656, -0.857, -4.298], "nearest atoms, from there": ["Cl -0.258 0 0.491", "Au -1.573 0 -2.304", "Au 0.935 1.796 -1.946", "Au 0.935 -1.796 -1.946", "Al -0.765 1.729 2.205", "Al -0.765 -1.729 2.205", "Au 1.775 1.919 1.307", "Au 1.775 -1.919 1.307", "Au -2.746 0 1.299", "Al 0.1 -3.429 0.014", "Al 0.1 3.429 0.014", "Al -3.049 1.628 -0.924", "Al -3.049 -1.628 -0.924", "Al 3.283 -1.697 -0.843", "Al 3.283 1.697 -0.843", "Al 2.377 0 -3.106", "Al 2.289 0 3.179", "Au 3.952 0 1.158", "Au -1.495 -3.378 -2.087", "Au -1.495 3.378 -2.087", "Au -2.329 -3.4 1.07", "Au -2.329 3.4 1.07", "Au -1.691 0 4.066", "Al -0.557 1.695 -4.073", "Al -0.557 -1.695 -4.073", "Au 0.731 -1.731 4.331", "Au 0.731 1.731 4.331"]}, "Cl bound to a vacancy on the Au site 2e (number 1)": {"place in the crystal, Å": [-4.363, -0.857, -0.124], "nearest atoms, from there": ["Cl -0.982 0 -0.1", "Al 1.439 0 2.146", "Al 1.013 1.675 -1.95", "Al 1.013 -1.675 -1.95", "Al -1.557 -1.853 1.345", "Al -1.557 1.853 1.345", "Au 2.344 -1.621 0.266", "Au 2.344 1.621 0.266", "Al -2.992 0 -1.225", "Au -0.522 0 -3.226", "Au 0.015 -3.374 -0.029", "Au 0.015 3.374 -0.029", "Au -0.884 0 3.27", "Al 3.881 0 -1.056", "Al 1.426 -3.369 2.14", "Al 1.426 3.369 2.14", "Al -2.406 -3.375 -1.013", "Al -2.406 3.375 -1.013", "Au -3.987 1.803 0.312", "Au -3.987 -1.803 0.312", "Au -0.646 -3.37 -3.017", "Au -0.646 3.37 -3.017", "Al 1.842 0 -4.22", "Au -3.008 1.716 -3.156", "Au -3.008 -1.716 -3.156"]}, "Cl bound to a vacancy on the Au site 2e (number 2)": {"place in the crystal, Å": [-5.022, -0.857, -3.155], "nearest atoms, from there": ["Cl 0.931 0 0.258", "Al -1.765 0 2.032", "Al -0.623 1.768 -2.089", "Al -0.623 -1.768 -2.089", "Au -2.319 1.618 -0.048", "Au -2.319 -1.618 -0.048", "Al 1.806 1.967 1.163", "Al 1.806 -1.967 1.163", "Al 2.733 0 -1.376", "Au 0.881 0 -3.234", "Au 0.547 0 3.315", "Au -0.003 -3.367 -0.027", "Au -0.003 3.367 -0.027", "Al -3.96 0 -1.179", "Al -1.758 -3.346 1.971", "Al -1.758 3.346 1.971", "Al 2.341 -3.433 -1.187", "Al 2.341 3.433 -1.187", "Au 4.03 1.79 -0.087", "Au 4.03 -1.79 -0.087", "Al -1.522 0 -4.313", "Au 0.648 -3.391 3.028", "Au 0.648 3.391 3.028", "Au -3.032 1.727 -3.101", "Au -3.032 -1.727 -3.101", "Al -0.921 -1.774 4.327", "Al -0.921 1.774 4.327"]}, "Cl near the Al site 2e (number 1), with its atom gone and one or more others displaced": {"place of the site that lost its atom, Å": [-0.452, -0.857, -1.137], "nearest atoms, from there": ["Au -1.001 0 -0.411", "Cl 1.375 0 1.03", "Au 1.871 0 -2.16", "Au -1.614 -1.909 1.447", "Au -1.614 1.909 1.447", "Au -0.577 1.931 -2.258", "Au -0.577 -1.931 -2.258", "Al 0.851 1.827 2.35", "Al 0.851 -1.827 2.35", "Al -0.002 -3.345 -0.006", "Al -0.002 3.345 -0.006", "Al -2.932 1.731 -0.872", "Al -2.932 -1.731 -0.872", "Al -2.097 0 -3.13", "Al 3.394 -1.671 -0.911", "Al 3.394 1.671 -0.911", "Al -2.453 0 3.196", "Au -3.932 0 1.057", "Au 2.417 -3.375 0.993", "Au 2.417 3.375 0.993", "Au 1.81 -3.42 -2.007", "Au 1.81 3.42 -2.007", "Au 1.542 0 4.352", "Al 1.173 -1.751 -4.139", "Al 1.173 1.751 -4.139", "Au -0.877 -1.715 4.335", "Au -0.877 1.715 4.335", "Al 3.838 0 3.158"]}, "Cl near the Al site 2e (number 2), with its atom gone and one or more others displaced": {"place of the site that lost its atom, Å": [-2.656, -0.857, -4.298], "nearest atoms, from there": ["Au -0.479 0.862 -0.128", "Cl 0.628 -1.649 0.87", "Au 1.708 1.758 1.325", "Au -1.53 -0.152 -2.399", "Au -2.624 -0.07 1.282", "Al -0.844 1.684 2.273", "Au 1.01 -1.778 -2.148", "Au 1.041 1.82 -2.164", "Al -1.057 -1.719 2.445", "Al 0.001 3.389 -0.019", "Al -2.937 1.632 -0.917", "Al -2.997 -1.683 -0.87", "Al -0.15 -3.577 -0.035", "Al 3.274 1.643 -0.835", "Al 3.334 -1.708 -0.904", "Al 2.262 -0.004 3.207", "Al 2.479 -0.013 -3.178", "Au 3.929 -0.093 1.149", "Au -1.481 -3.351 -2.214", "Au -1.48 3.437 -2.207", "Au -2.385 3.496 1.173", "Au -2.428 -3.479 1.168", "Al -0.603 1.701 -4.145", "Au -1.735 0.077 4.228", "Al -0.558 -1.738 -4.223", "Au 0.724 -1.723 4.368", "Au 0.705 1.742 4.393", "Al 2.216 -3.462 3.172"]}}, "run_times": ["r²SCAN relaxation of the perfect crystal in our DFT code (8 atoms): 69 s on 8 vCPUs (AMD EPYC).", "r²SCAN relaxations from several starts, without symmetry, in our DFT code, 10 runs (64 to 65 atoms): 360 to 1,966 s each on 16 vCPUs (AMD EPYC, Intel Xeon).", "r²SCAN relaxation in our DFT code, in which at least one calculation stopped for want of memory, 11 runs: 160 to 1,517 s each on 16 vCPUs (AMD EPYC, Intel Xeon, Intel Xeon 6975P-C).", "r²SCAN relaxation in our DFT code, 11 runs (240 to 241 atoms): 30 to 70 s each on one H100.", "r²SCAN search for lower electronic states in our DFT code, 7 runs (64 to 65 atoms): 240 to 616 s each on 16 vCPUs (AMD EPYC, AMD EPYC 9R45, Intel Xeon 6975P-C).", "PBEsol stresses of the perfect crystal, for its volume, in our DFT code (8 atoms): 136 s on 8 vCPUs (AMD EPYC).", "PBEsol search for lower electronic states in our DFT code, 7 runs (64 to 65 atoms): 142 to 287 s each on 16 vCPUs (AMD EPYC, AMD EPYC 9755, AMD EPYC 9R45, Intel Xeon, Intel Xeon 6975P-C).", "RPBE stresses of the perfect crystal, for its volume, in our DFT code (8 atoms): 139 s on 8 vCPUs (AMD EPYC).", "RPBE search for lower electronic states in our DFT code, 7 runs (64 to 65 atoms): 152 to 342 s each on 16 vCPUs (AMD EPYC, Intel Xeon).", "r²SCAN residual resistivity in our DFT code, in which at least one calculation stopped for want of memory, 7 runs: 100 to 1,874 s each on 16 vCPUs (AMD EPYC, AMD EPYC 9755, Intel Xeon 6975P-C).", "r²SCAN residual resistivity in our DFT code, 7 runs (240 to 241 atoms): 47 to 56 s each on one H100.", "PBEsol residual resistivity in our DFT code, in which at least one calculation stopped for want of memory, 7 runs: 109 to 1,261 s each on 16 vCPUs (AMD EPYC, AMD EPYC 9755, Intel Xeon, Intel Xeon 6975P-C).", "PBEsol residual resistivity in our DFT code, 7 runs (240 to 241 atoms): 37 to 55 s each on one H100.", "RPBE residual resistivity in our DFT code, in which at least one calculation stopped for want of memory, 7 runs: 84 to 481 s each on 16 vCPUs (AMD EPYC, AMD EPYC 9R45, Intel Xeon 6975P-C).", "RPBE residual resistivity in our DFT code, 7 runs (240 to 241 atoms): 36 to 44 s each on one H100.", "LAK stresses of the perfect crystal, for its volume, in our DFT code (8 atoms): 95 s on 8 vCPUs (Intel Xeon).", "LAK residual resistivity in our DFT code, in which at least one calculation stopped for want of memory, 7 runs: 80 to 322 s each on 16 vCPUs (AMD EPYC, AMD EPYC 9755, Intel Xeon).", "LAK residual resistivity in our DFT code, 7 runs (240 to 241 atoms): 42 to 57 s each on one H100.", "r²SCAN residual resistivity in our DFT code, 11 runs (64 to 65 atoms): 178 to 525 s each on 16 vCPUs (AMD EPYC, AMD EPYC 9755, AMD EPYC 9R45, Intel Xeon, Intel Xeon 6975P-C).", "r²SCAN+SOC residual resistivity in our DFT code, 6 runs (64 to 65 atoms): 570 to 1,794 s each on 16 vCPUs (AMD EPYC, Intel Xeon, Intel Xeon 6975P-C).", "r²SCAN single point on the perfect supercell in our DFT code, 2 runs (64 to 240 atoms): 57 to 103 s each on 16 vCPUs (AMD EPYC).", "PBEsol single point on the perfect supercell in our DFT code (240 atoms): 123 s on 16 vCPUs (AMD EPYC).", "RPBE single point on the perfect supercell in our DFT code (240 atoms): 84 s on 16 vCPUs (AMD EPYC).", "r²SCAN stresses of the perfect crystal, for its volume, in our DFT code (8 atoms): 94 s on 8 vCPUs (Intel Xeon).", "r²SCAN+SOC residual resistivity in our DFT code, in which at least one calculation stopped for want of memory: 570 s on 16 vCPUs (AMD EPYC).", "r²SCAN+SOC residual resistivity in our DFT code (64 atoms): 42 s on one H100."]}